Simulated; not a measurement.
{"material": "amorphous SiO₂/largely crystalline HfO₂ with an oxide layer of 50% Ba and 50% In, at 3.6×10¹⁴ cations/cm²", "family": "thinner and thicker dipole layers between amorphous silica and largely crystalline hafnia", "design": {"dopant": "Ba", "codopant": "In", "share": 50, "cations": 4}, "added_cations_1e14_per_cm2": {"Ba": 1.81, "In": 1.81}, "method": "Learned potentials made this structure. NEP89 quenched the two films, and PET-MAD relaxed them, and then, with every mass set to 25 u, melted the middle of the stack at 5000 K, held it at 3200 K for 4.5 ps, cooled it to 1400 K in 9 ps and then to 100 K, and relaxed it. r²SCAN at 500 eV (PAW, Γ point, dipole correction) then relaxed it for up to 12 steps, towards 0.12 eV/Å. Atoms tagged 0 stayed where the potentials put them, and those tagged 2 moved as one body. The undoped stacks' and crystalline oxides' values were calculated beforehand in the DFT code, with the same PAW files. A threshold shift is the vacuum step of a blank, which is the same stack with a layer of HfO₂, less this stack's. The blank's layer has as many cations as this one. What HSE06 adds to the blank is taken from a blank with eight. No cell was tested for whether bonds still join the silica to the hafnia.", "check_against_measurements": "At this dose the method failed its check. With La, Al and Y, mean shifts from the blank were 0.165 V off, where predicting no shift gives 0.166, though the three came out in the measured order. From the stack with no layer, which wasn't the check's zero, they were 0.05 V off. The measured values were interpolated or scaled from other doses, and the other elements and quantities are unchecked at this one. No measured shift was compared for Ba. No measured shift was compared for In.", "limits": "There is no silicon channel, gate metal or fixed charge, and the layer was put at the interface by hand. The potentials have no explicit long-range electrostatics. PET-MAD's energies favour large dipoles more than r²SCAN's do, so it probably exaggerates differences between layers. The slab's free faces can set its gap. The melt's height is fixed by an assumed volume for each oxide, which the added thickness mostly repeats.", "note": "This is one small glass. Its step scatters from glass to glass by 0.6 to 1.2 V, depending on the layer, so only the mean of many is a prediction. A state's shares are as the DFT code divides it among the atoms, and another division would give other shares.", "zero_of_the_shifts": "The blank only adds HfO₂ to HfO₂, which should shift nothing, yet its vacuum step lies 0.21 ± 0.05 V from that of the stack with no layer, for an unknown cause. So the zero of these shifts is unsure by about that much, and those from the blank were mostly more negative than the measured ones.", "threshold_shift_of_all_cells_V": {"mean": -0.468, "standard_error": 0.082, "cells": 128, "mean_from_the_stack_with_no_layer": -0.255}, "r2SCAN": {"vacuum_step_hafnia_less_silica_eV": -0.94, "slab_gap_eV": 3.346, "highest_filled_state_shares": {"O": 0.96, "Si": 0.0, "Hf": 0.04, "In": 0.0, "Ba": 0.0}, "lowest_empty_state_shares": {"O": 0.54, "Si": 0.03, "Hf": 0.1, "In": 0.32, "Ba": 0.01}, "threshold_shift_V": -0.675, "largest_force_left_eV_per_angstrom": 0.05, "dopants": {"Ba": {"effective_coordination_number": 5.47, "oxygen_bond_angstrom": 2.659, "share_of_its_oxygens_on_Si": 0.54, "share_of_its_oxygens_on_Hf": 0.77}, "In": {"effective_coordination_number": 4.04, "oxygen_bond_angstrom": 2.077, "share_of_its_oxygens_on_Si": 0.78, "share_of_its_oxygens_on_Hf": 0.56}}, "Si_O_Si_bridges": 42, "oxygens_on_one_Si": 12, "O_O_bonds": 0}, "structure_from_the_learned_potentials": {"cell_angstrom": [10.5, 10.5, 28.0], "elements": "O O Si O O O O Si O O O Si O O O Si O Si Si O O O O O O O Si O Si Si O O O Si O O Si O Si O Si O O O O Si O O Si O Si O O O O Si O O Si O O Si Si O O Si Si O Si Si O O O O Hf O O O O O O O O O Hf Hf O Hf Hf O O Hf O Hf O O O Hf O Hf Hf O O O O O O Hf Hf O O O Hf Hf O O Hf O Hf O O Hf O O O Hf O O O O Hf Hf O Hf O O O Hf O O O O Hf Hf O In Ba O O In Ba O O", "tags": "100010011000011001001011001001101010111110011001111100111000010011110011221211122212221211122112112121212221221112121211222212211112221121112121111111111", "positions_angstrom": [[6.379, 9.097, 9.892], [10.329, 9.98, 5.473], [3.38, 1.358, 6.176], [6.757, 5.049, 8.37], [0.772, 9.188, 9.879], [6.169, 8.656, 5.673], [4.841, 9.188, 7.855], [3.697, 8.685, 11.936], [3.352, 4.841, 12.099], [3.032, 5.545, 5.248], [8.821, 7.913, 5.549], [7.364, 7.682, 6.216], [7.902, 3.769, 6.401], [8.296, 7.707, 10.616], [3.034, 1.945, 10.319], [0.332, 0.782, 6.292], [10.494, 8.426, 7.581], [4.167, 2.079, 9.167], [10.331, 9.633, 8.671], [9.469, 2.91, 8.397], [9.381, 4.458, 10.76], [4.723, 3.605, 8.997], [5.272, 5.718, 10.381], [5.244, 0.891, 9.473], [10.488, 4.592, 6.693], [1.016, 7.548, 5.282], [10.201, 3.594, 9.722], [3.54, 8.05, 5.91], [9.413, 3.357, 6.837], [4.691, 5.717, 11.88], [7.28, 1.366, 16.899], [0.295, 0.471, 7.895], [0.429, 2.353, 10.51], [10.304, 8.426, 5.951], [4.477, 7.293, 12.169], [1.853, 0.997, 5.856], [0.932, 9.259, 11.453], [5.804, 5.133, 12.929], [7.835, 10.17, 14.342], [3.311, 4.041, 14.625], [1.745, 1.828, 11.252], [9.912, 2.078, 5.969], [6.963, 6.157, 5.913], [6.732, 3.561, 10.696], [0.874, 4.599, 9.162], [3.625, 4.202, 6.014], [1.872, 6.428, 7.414], [1.333, 0.31, 11.795], [7.732, 8.518, 9.281], [3.905, 9.326, 10.453], [5.946, 4.44, 9.626], [10.113, 8.756, 12.266], [3.558, 1.579, 7.783], [3.666, 2.724, 5.325], [8.235, 1.224, 14.078], [5.034, 9.783, 9.364], [7.715, 9.204, 12.983], [4.324, 0.111, 5.709], [2.386, 6.914, 5.93], [5.187, 4.408, 6.382], [7.48, 7.823, 7.816], [8.604, 8.104, 12.173], [4.714, 9.126, 6.254], [2.556, 3.998, 7.238], [2.094, 8.303, 12.017], [8.392, 6.059, 14.554], [2.397, 4.087, 13.219], [2.084, 2.554, 12.671], [6.7, 4.818, 6.759], [1.29, 4.928, 7.649], [8.392, 6.651, 12.941], [8.788, 9.742, 9.114], [6.444, 5.742, 22.688], [1.194, 8.496, 20.927], [8.092, 2.799, 15.471], [1.185, 5.768, 20.736], [4.411, 2.013, 17.706], [8.495, 4.181, 16.984], [9.487, 9.715, 18.483], [4.698, 8.498, 20.915], [4.696, 0.523, 20.73], [6.444, 0.492, 22.683], [4.518, 4.675, 16.822], [2.941, 5.743, 22.682], [9.946, 9.616, 21.225], [8.192, 1.779, 22.32], [3.279, 7.029, 18.622], [8.192, 7.028, 22.317], [8.103, 0.549, 18.63], [1.058, 4.851, 13.49], [8.437, 4.42, 14.107], [4.694, 1.78, 22.314], [4.692, 3.246, 20.925], [10.383, 3.192, 17.63], [6.479, 4.576, 19.102], [9.943, 8.18, 22.752], [5.803, 7.094, 18.108], [5.338, 1.264, 16.176], [6.441, 8.183, 22.739], [4.728, 5.513, 18.633], [4.693, 7.033, 22.309], [1.138, 9.723, 16.417], [6.441, 2.933, 22.749], [0.775, 7.271, 17.447], [1.189, 3.244, 20.924], [9.941, 5.739, 22.688], [8.2, 8.493, 20.927], [2.485, 0.227, 17.383], [9.939, 4.362, 21.217], [9.94, 2.931, 22.745], [8.488, 7.256, 17.83], [9.342, 2.044, 18.774], [9.77, 8.438, 16.918], [2.94, 4.364, 21.217], [4.251, 6.819, 14.994], [2.947, 8.182, 22.738], [3.03, 3.249, 16.748], [9.947, 0.49, 22.696], [5.253, 5.084, 14.966], [3.189, 1.414, 15.657], [2.941, 2.932, 22.744], [2.946, 9.615, 21.213], [8.199, 0.517, 20.739], [4.695, 5.768, 20.732], [6.405, 9.792, 19.047], [1.192, 1.779, 22.316], [2.948, 0.491, 22.681], [2.973, 4.437, 19.058], [3.014, 9.717, 19.028], [5.974, 2.977, 15.224], [8.181, 5.513, 18.51], [6.444, 4.364, 21.219], [8.19, 3.239, 20.925], [1.19, 7.03, 22.316], [1.609, 2.027, 17.706], [9.551, 6.839, 15.3], [8.191, 5.767, 20.735], [1.532, 5.933, 18.625], [6.942, 6.162, 15.253], [10.008, 2.406, 15.844], [1.189, 0.521, 20.735], [1.435, 4.595, 16.996], [6.45, 9.615, 21.214], [4.752, 8.701, 18.546], [10.076, 4.821, 19.019], [4.878, 8.7, 14.832], [1.595, 6.738, 14.882], [4.005, 9.607, 13.212], [6.305, 10.166, 14.959], [7.865, 4.543, 12.056], [0.672, 0.752, 14.401], [4.385, 9.699, 16.737], [8.918, 9.55, 15.369]]}, "structure_after_r2SCAN": {"cell_angstrom": [10.5, 10.5, 28.0], "elements": "O O Si O O O O Si O O O Si O O O Si O Si Si O O O O O O O Si O Si Si O O O Si O O Si O Si O Si O O O O Si O O Si O Si O O O O Si O O Si O O Si Si O O Si Si O Si Si O O O O Hf O O O O O O O O O Hf Hf O Hf Hf O O Hf O Hf O O O Hf O Hf Hf O O O O O O Hf Hf O O O Hf Hf O O Hf O Hf O O Hf O O O Hf O O O O Hf Hf O Hf O O O Hf O O O O Hf Hf O In Ba O O In Ba O O", "tags": "100010011000011001001011001001101010111110011001111100111000010011110011221211122212221211122112112121212221221112121211222212211112221121112121111111111", "positions_angstrom": [[6.381, 9.117, 9.885], [10.329, 9.98, 5.473], [3.38, 1.358, 6.176], [6.757, 5.049, 8.37], [0.782, 9.226, 9.88], [6.169, 8.656, 5.673], [4.841, 9.188, 7.855], [3.724, 8.786, 11.914], [3.354, 4.971, 12.034], [3.032, 5.545, 5.248], [8.821, 7.913, 5.549], [7.364, 7.682, 6.216], [7.902, 3.769, 6.401], [8.328, 7.772, 10.595], [3.044, 1.963, 10.29], [0.332, 0.782, 6.292], [10.494, 8.426, 7.581], [4.184, 2.085, 9.155], [10.331, 9.633, 8.671], [9.469, 2.91, 8.397], [9.352, 4.5, 10.717], [4.723, 3.605, 8.997], [5.254, 5.784, 10.303], [5.282, 0.917, 9.442], [10.488, 4.592, 6.693], [1.016, 7.548, 5.282], [10.193, 3.614, 9.718], [3.54, 8.05, 5.91], [9.413, 3.357, 6.837], [4.7, 5.832, 11.809], [7.347, 1.571, 16.823], [0.295, 0.471, 7.895], [0.431, 2.4, 10.534], [10.304, 8.426, 5.951], [4.528, 7.407, 12.091], [1.853, 0.997, 5.856], [0.967, 9.33, 11.451], [5.824, 5.268, 12.855], [7.894, 10.352, 14.253], [3.366, 4.213, 14.554], [1.773, 1.895, 11.242], [9.912, 2.078, 5.969], [6.963, 6.157, 5.913], [6.704, 3.628, 10.721], [0.881, 4.599, 9.157], [3.625, 4.202, 6.014], [1.872, 6.428, 7.414], [1.377, 0.378, 11.782], [7.732, 8.548, 9.264], [3.889, 9.406, 10.418], [5.927, 4.47, 9.62], [10.142, 8.856, 12.253], [3.558, 1.579, 7.783], [3.666, 2.724, 5.325], [8.288, 1.408, 14.003], [5.046, 9.812, 9.347], [7.752, 9.374, 12.902], [4.324, 0.111, 5.709], [2.386, 6.914, 5.93], [5.187, 4.408, 6.382], [7.48, 7.823, 7.816], [8.627, 8.233, 12.137], [4.714, 9.126, 6.254], [2.556, 3.998, 7.238], [2.128, 8.382, 12.029], [8.434, 6.225, 14.508], [2.434, 4.196, 13.164], [2.161, 2.649, 12.63], [6.7, 4.818, 6.759], [1.29, 4.928, 7.649], [8.408, 6.795, 12.904], [8.78, 9.776, 9.072], [6.561, 5.997, 22.596], [1.311, 8.751, 20.835], [8.154, 2.98, 15.426], [1.303, 6.023, 20.644], [4.501, 2.207, 17.622], [8.58, 4.396, 16.903], [9.588, 9.952, 18.367], [4.815, 8.753, 20.823], [4.814, 0.778, 20.638], [6.562, 0.747, 22.591], [4.604, 4.868, 16.753], [3.059, 5.998, 22.59], [10.064, 9.871, 21.133], [8.31, 2.034, 22.228], [3.366, 7.268, 18.57], [8.31, 7.282, 22.225], [8.207, 0.776, 18.546], [1.068, 4.908, 13.443], [8.477, 4.592, 14.066], [4.811, 2.035, 22.222], [4.81, 3.501, 20.833], [10.472, 3.421, 17.541], [6.581, 4.843, 19.013], [10.061, 8.435, 22.66], [5.867, 7.338, 17.936], [5.407, 1.458, 16.085], [6.559, 8.438, 22.647], [4.828, 5.763, 18.538], [4.811, 7.288, 22.217], [1.224, 9.926, 16.336], [6.559, 3.188, 22.657], [0.861, 7.469, 17.336], [1.307, 3.498, 20.832], [10.058, 5.994, 22.596], [8.317, 8.748, 20.835], [2.566, 0.434, 17.305], [10.056, 4.617, 21.125], [10.058, 3.186, 22.653], [8.577, 7.502, 17.785], [9.44, 2.275, 18.688], [9.858, 8.641, 16.827], [3.058, 4.619, 21.125], [4.284, 6.98, 14.907], [3.064, 8.437, 22.646], [3.108, 3.448, 16.686], [10.064, 0.745, 22.604], [5.308, 5.255, 14.9], [3.262, 1.622, 15.584], [3.059, 3.187, 22.652], [3.064, 9.87, 21.121], [8.317, 0.772, 20.647], [4.812, 6.022, 20.64], [6.517, 10.018, 18.96], [1.309, 2.034, 22.224], [3.066, 0.746, 22.589], [3.076, 4.674, 18.96], [3.115, 9.953, 18.948], [6.043, 3.168, 15.142], [8.293, 5.744, 18.428], [6.561, 4.619, 21.127], [8.308, 3.494, 20.833], [1.308, 7.284, 22.224], [1.686, 2.237, 17.623], [9.596, 7.009, 15.242], [8.308, 6.022, 20.643], [1.636, 6.164, 18.541], [6.979, 6.343, 15.19], [10.074, 2.604, 15.775], [1.307, 0.776, 20.643], [1.525, 4.814, 16.91], [6.568, 9.87, 21.122], [4.853, 8.937, 18.476], [10.184, 5.053, 18.93], [4.958, 8.849, 14.806], [1.639, 6.832, 14.803], [4.065, 9.717, 13.168], [6.375, 10.335, 14.889], [7.86, 4.654, 12.032], [0.693, 0.942, 14.355], [4.459, 9.907, 16.664], [8.997, 9.736, 15.262]]}, "run_times": ["melt and quench of 2 cells with the learned potential PET-MAD, 64 runs (153 atoms): 2,117 to 4,718 s each on 4 vCPUs (AMD EPYC, Intel Xeon).", "r²SCAN relaxation, 128 runs (153 atoms): 93 to 873 s each on 16 vCPUs (AMD EPYC, Intel Xeon).", "HSE06 single point, 4 runs (153 atoms): 339 to 853 s each on 16 vCPUs (AMD EPYC, Intel Xeon)."]}